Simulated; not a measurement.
{"material": "BaPdAs2", "space_group": "Cmcm (63)", "method": "Plane-wave PAW DFT in our DFT code, on a perfect, fully ordered crystal, which may really be disordered, or stable only at another pressure or temperature. The main method, r²SCAN, relaxed it at 0 K within its space group, and searched its primitive cell for a lower electronic or magnetic state. Its Fermi surface is in r²SCAN, PBEsol, LAK (the meta-GGA of Lebeda, Aschebrock and Kümmel), HSE06 and r²SCAN with spin–orbit coupling, all from that structure and any moments, with no further search. Spin–orbit coupling is left out unless it's named. The interpolated bands were cut into sheets at a row of energies, for a thermal mean at 295 K, and Chambers's formula was summed over the electrons' semiclassical orbits on them, without magnetic breakdown. Except in any section on phonons, the scattering isn't calculated. Every state is assumed to have either the same mean free path λ or the same relaxation time, whose size then cancels from the weak-field Hall coefficient.", "definitions": "The Hall tensor R is that of E = (R B) × J, and is negative for electrons. Its mean is a third of its trace. The Hall density is 1/|eR|, from that mean, and counts the carriers only for a single round pocket. ρλ is the resistivity times an equal path, and its mean is that of the mean conductivity. The Hall mobility is the size of the mean R over the mean resistivity, so in an anisotropic metal it mixes directions. It's left out where the anisotropy is extreme, or puts it above the mobility for every choice of axes. The ballistic conductance is per area of the named plane. x lies along a, y in the plane of a and b, and z at right angles to both.", "tests": "Our tests, as shares of a Hall tensor's largest component (or of 0.5e-10 m³/C, if that is more), for assumed scattering: in the main method, finer meshes and sheets moved about 4,000 metals' tensors at 0 K by a median 0.3%, about one in 100 by over 10%, and the worst by 56%. Our own sum over the triangles stands in for the orbits where the usual sheets failed, where ρλ differs over tenfold between directions, or where the tensors at 0 and 295 K lie very far apart. In PBEsol, VASP with BoltzTraP2 repeated 131 cells of up to 8 atoms within a median 2.5% for equal paths and 5% for equal times, though a tenth were over about 20% off, and the worst 73%. The finer settings moved the mean transverse magnetoresistance at 100 T nm by a median 0.3% of itself and up to 20%, where it's over 0.001%. HSE06's k-mesh is twice as coarse as the others', and neither it nor the phonons' meshes were tested.", "lab_check": "Our Hall coefficients missed their lab check, which was fixed beforehand for equal paths. In 15 nonmagnetic compounds at room temperature, two of them silicides and none an aluminide, the main method's differed from the measured ones by a median 59%, with one sign wrong, and 5 of 14 elements' signs were wrong too. For equal times the compounds' differed by 57%, with no sign wrong. With the phonons' own scattering they differed by 39%, with no sign wrong, in the 14 that gave a value. Most of the measurements are of films or were read off figures, and three doubtful ones were left out. Other studies of three of our worst misses, which we looked for only afterwards, differ from those used by up to tenfold and lie nearer to ours, so these figures may overstate our errors up to twofold.", "doubts": ["Some of these results are doubtful; see the notes after them."], "with_the_phonons'_scattering": "Its phonons weren't calculated, so its stability is unchecked too.", "Hall_coefficient_at_295_K_for_assumed_scattering_1e-10_m3_C": {"r²SCAN": {"equal_mean_free_paths": {"field along a": -7.44, "field along b": 2.64, "field along c": 15.6, "mean": 3.62}, "equal_relaxation_times": {"field along a": -4.93, "field along b": 1.11, "field along c": 7.98, "mean": 1.39}}, "PBEsol": {"equal_mean_free_paths": {"field along a": -6.39, "field along b": 2.81, "field along c": 15.6, "mean": 4.01}, "equal_relaxation_times": {"field along a": -4.67, "field along b": 0.966, "field along c": 8.4, "mean": 1.57}}, "LAK": {"equal_mean_free_paths": {"field along a": -8.47, "field along b": 2.62, "field along c": 15.1, "mean": 3.09}, "equal_relaxation_times": {"field along a": -5.37, "field along b": 1.25, "field along c": 7.12, "mean": 1.0}}, "HSE06": {"equal_mean_free_paths": {"field along a": -8.05, "field along b": 2.65, "field along c": 18.6, "mean": 4.39}, "equal_relaxation_times": {"field along a": -5.39, "field along b": 1.23, "field along c": 8.66, "mean": 1.5}}, "r²SCAN with spin–orbit coupling": {"equal_mean_free_paths": {"field along a": -8.03, "field along b": 2.76, "field along c": 15.3, "mean": 3.34}, "equal_relaxation_times": {"field along a": -4.89, "field along b": 1.21, "field along c": 7.5, "mean": 1.27}}}, "its_mean_for_equal_paths": {"sign": "All 5 methods with a value have it positive, though they share that assumption.", "range_across_methods_1e-10_m3_C": 1.3, "as_percent_of_their_mean_size": 35.0}, "from_that_mean": {"r²SCAN": {"sign": "as of holes", "Hall_density_1e22_per_cm3": 1.73, "Hall_density_per_atom": 0.408, "Hall_mobility_for_each_nm_of_path_cm2_V_s": 1.53}, "PBEsol": {"sign": "as of holes", "Hall_density_1e22_per_cm3": 1.56, "Hall_density_per_atom": 0.367, "Hall_mobility_for_each_nm_of_path_cm2_V_s": 1.7}, "LAK": {"sign": "as of holes", "Hall_density_1e22_per_cm3": 2.02, "Hall_density_per_atom": 0.477, "Hall_mobility_for_each_nm_of_path_cm2_V_s": 1.3}, "HSE06": {"sign": "as of holes", "Hall_density_1e22_per_cm3": 1.42, "Hall_density_per_atom": 0.336, "Hall_mobility_for_each_nm_of_path_cm2_V_s": 1.84}, "r²SCAN with spin–orbit coupling": {"sign": "as of holes", "Hall_density_1e22_per_cm3": 1.87, "Hall_density_per_atom": 0.441, "Hall_mobility_for_each_nm_of_path_cm2_V_s": 1.38}}, "by_band_in_r²SCAN_for_equal_paths": {"about": "The bands near the Fermi level, upwards in energy, but for those with next to no part. Two that a screw axis sticks together on a face of the zone count as one.", "bands": [{"percent_of_the_conductivity": 55.8, "part_of_the_mean_Hall_coefficient_1e-10_m3_C": 8.56}, {"percent_of_the_conductivity": 44.2, "part_of_the_mean_Hall_coefficient_1e-10_m3_C": -4.94}]}, "magnetoresistance": {"about": "The rise of the resistivity in a field, in % and to no finer than 0.001, for equal paths. It depends only on the field times the path. A mean is over fields and currents along x, y and z. These values have no lab check.", "transverse_mean": {"r²SCAN": {"100 T nm": 2.6, "1000 T nm": 56.0}, "PBEsol": {"100 T nm": 2.7, "1000 T nm": 55.0}, "LAK": {"100 T nm": 2.7, "1000 T nm": 58.0}, "HSE06": {"100 T nm": 2.7, "1000 T nm": 58.0}, "r²SCAN with spin–orbit coupling": {"100 T nm": 2.4, "1000 T nm": 54.0}}, "longitudinal_mean": {"r²SCAN": {"100 T nm": 1.4, "1000 T nm": 24.0}, "PBEsol": {"100 T nm": 1.4, "1000 T nm": 23.0}, "LAK": {"100 T nm": 1.4, "1000 T nm": 24.0}, "HSE06": {"100 T nm": 1.4, "1000 T nm": 24.0}, "r²SCAN with spin–orbit coupling": {"100 T nm": 1.2, "1000 T nm": 22.0}}, "in_r²SCAN_at_100_T_nm": {"field along x": {"current along x": 1.1, "current along y": 3.7, "current along z": 1.6}, "field along y": {"current along x": 3.3, "current along y": 2.3, "current along z": 2.1}, "field along z": {"current along x": 2.5, "current along y": 2.6, "current along z": 0.76}}}, "Fermi_surface": {"r²SCAN": {"rho_lambda_1e-16_ohm_m2": {"along a": 20.4, "along b": 68.6, "along c": 15.8, "mean": 23.6}, "mean_speed_1e5_m_s": 6.98, "ballistic_conductance_1e15_S_m2": {"(001)": 0.395, "(100)": 0.328, "(010)": 0.152, "(110)": 0.32, "(101)": 0.39, "(011)": 0.387, "(111)": 0.384}}, "PBEsol": {"rho_lambda_1e-16_ohm_m2": {"along a": 21.0, "along b": 63.0, "along c": 15.8, "mean": 23.7}, "mean_speed_1e5_m_s": 6.7, "ballistic_conductance_1e15_S_m2": {"(001)": 0.393, "(100)": 0.322, "(010)": 0.161, "(110)": 0.315, "(101)": 0.387, "(011)": 0.386, "(111)": 0.381}}, "LAK": {"rho_lambda_1e-16_ohm_m2": {"along a": 20.3, "along b": 73.9, "along c": 15.8, "mean": 23.8}, "mean_speed_1e5_m_s": 7.03, "ballistic_conductance_1e15_S_m2": {"(001)": 0.395, "(100)": 0.327, "(010)": 0.145, "(110)": 0.32, "(101)": 0.389, "(011)": 0.386, "(111)": 0.383}}, "HSE06": {"rho_lambda_1e-16_ohm_m2": {"along a": 20.7, "along b": 72.3, "along c": 15.8, "mean": 23.9}, "mean_speed_1e5_m_s": 8.0, "ballistic_conductance_1e15_S_m2": {"(001)": 0.393, "(100)": 0.322, "(010)": 0.146, "(110)": 0.315, "(101)": 0.386, "(011)": 0.385, "(111)": 0.38}}, "r²SCAN with spin–orbit coupling": {"rho_lambda_1e-16_ohm_m2": {"along a": 21.0, "along b": 70.1, "along c": 16.1, "mean": 24.2}, "mean_speed_1e5_m_s": 6.78, "ballistic_conductance_1e15_S_m2": {"(001)": 0.387, "(100)": 0.321, "(010)": 0.149, "(110)": 0.313, "(101)": 0.38, "(011)": 0.378, "(111)": 0.375}}}, "at_0_K": {"Hall_coefficient_1e-10_m3_C": {"r²SCAN": {"equal_mean_free_paths": {"field along a": -7.87, "field along b": 2.4, "field along c": 19.3, "mean": 4.61}, "equal_relaxation_times": {"field along a": -4.84, "field along b": 0.931, "field along c": 9.14, "mean": 1.74}}}, "largest_change_of_a_component_with_finer_meshes_and_sheets_in_r²SCAN": {"equal_mean_free_paths": {"1e-10_m3_C": 0.93, "percent_of_the_largest_component": 4.8}, "equal_relaxation_times": {"1e-10_m3_C": 0.51, "percent_of_the_largest_component": 5.6}}}, "copper_calculated_likewise": {"Hall_coefficient_at_295_K_1e-10_m3_C": {"with_the_phonons'_scattering": {"r²SCAN": -0.399, "PBEsol": -0.389, "RPBE": -0.477}, "equal_mean_free_paths": {"r²SCAN": -0.357, "PBEsol": -0.358, "LAK": -0.35, "HSE06": -0.375}, "equal_relaxation_times": {"r²SCAN": -0.452, "PBEsol": -0.453, "LAK": -0.444, "HSE06": -0.472}}, "transverse_magnetoresistance_at_100_T_nm_percent": {"r²SCAN": 0.027, "PBEsol": 0.027, "LAK": 0.027, "HSE06": 0.028}}, "structure_in_r²SCAN": {"conventional_cell": {"lengths_A": [4.7242, 17.3411, 4.6128], "angles_deg": [90.0, 90.0, 90.0]}, "primitive_vectors_A": [[2.3621, -8.6705, 0.0], [2.3621, 8.6705, 0.0], [0.0, 0.0, 4.6128]], "fractional_sites": [["Ba", 0.8945, 0.1055, 0.25], ["Ba", 0.1055, 0.8945, 0.75], ["Pd", 0.6875, 0.3125, 0.25], ["Pd", 0.3125, 0.6875, 0.75], ["As", 0.538, 0.462, 0.25], ["As", 0.462, 0.538, 0.75], ["As", 0.2502, 0.7498, 0.25], ["As", 0.7498, 0.2502, 0.75]]}, "notes_on_the_results": {"doubts": ["At 0 K, finer settings move r²SCAN's Hall tensor for equal times by over 5% of its largest component.", "In r²SCAN its ρλ differs 4.4-fold between directions, so a polycrystal's Hall coefficient can lie far from this mean."]}, "run_times": ["r²SCAN relaxation of the crystal, with a search for lower electronic states, in our DFT code (8 atoms): 219 s on 32 vCPUs (Intel Xeon).", "r²SCAN Fermi sheets at 295 K, with their orbits in a magnetic field, in our DFT code (8 atoms): 155 s on 16 vCPUs (Intel Xeon).", "r²SCAN Fermi sheets at 0 K, with their orbits in a magnetic field, in our DFT code, 2 runs (8 atoms): 37 to 89 s each on 16 vCPUs (AMD EPYC, Intel Xeon).", "PBEsol Fermi sheets at 295 K, with their orbits in a magnetic field, in our DFT code (8 atoms): 269 s on 16 vCPUs (Intel Xeon).", "LAK Fermi sheets at 295 K, with their orbits in a magnetic field, in our DFT code (8 atoms): 274 s on 16 vCPUs (Intel Xeon).", "HSE06 Fermi sheets at 295 K, with their orbits in a magnetic field, in our DFT code (8 atoms): 457 s on 16 vCPUs (Intel Xeon).", "r²SCAN with spin–orbit coupling Fermi sheets at 295 K, with their orbits in a magnetic field, in our DFT code (8 atoms): 332 s on 16 vCPUs (AMD EPYC)."]}